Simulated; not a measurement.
{"formula": "Bi6CdS8I4", "space_group": "P-1", "property": "relaxed structure and formation energy", "method": {"name": "r²SCAN+rVV10", "program": "dft"}, "notes": ["A learned potential took the relaxation's first steps, and DFT finished it. No distortion of lower symmetry was looked for, except any that an order of spins or orbitals brings, so the crystal may be unstable against one.", "The values with spin–orbit coupling rest on a further run, with no atom moved. All the others leave it out. In our tests on four compounds of Pb, formation energies lay 0.12 eV per atom below measured enthalpies on average without the coupling, and 0.03 below with it.", "The hull is built from a list of measured and predicted phases of these elements, in the same method. Most of those were relaxed by a learned potential and then loosely by DFT, which in a few left the potential's cell as it was.", "Without spin–orbit coupling, which lowers free atoms of Tl, Pb, Bi and Po, the cohesive energy is too high.", "A label such as Bi1 counts that element's sites, in the structure's order.", "Our list of phases has no other structure of this formula, so none was compared.", "Without spin–orbit coupling, the gap in r²SCAN+rVV10 of a compound of Pb, Bi or Po can be far wider than the real one, as it is in PbTe and Bi₂Te₃.", "With spin–orbit coupling a gap in r²SCAN+rVV10 is usually too narrow, so it needn't be nearer the real one than the gap without."], "values": {"formation_energy_eV_per_atom": -0.506, "energy_above_hull_meV_per_atom": 13, "cohesive_energy_eV_per_atom": 2.98, "band_gap_eV": 1.81, "gap_is_direct": false, "least_direct_gap_eV": 1.92, "density_g_per_cm3": 6.1, "volume_Å3_per_atom": 30.5, "magnetic_order": "none", "formation_energy_with_spin_orbit_eV_per_atom": -0.408, "band_gap_with_spin_orbit_eV": 1.25, "least_direct_gap_with_spin_orbit_eV": 1.36, "dimensions_of_bonding": 3, "is_polar": false, "nearest_neighbours_Å": {"Bi–S": 2.65, "Cd–S": 2.73, "Bi–I": 3.13}, "neighbours": {"Bi1": "3 S (1 at 2.65, 1 at 2.66 and 1 at 2.67 Å) and 3 I (1 at 3.31, 1 at 3.36 and 1 at 3.48 Å) [BiS₃I₃ octahedron, angles 84 to 101°]", "Bi2": "4 S (2 at 2.65, 1 at 2.69 and 1 at 3.23 Å) and 2 I at 3.27 and 3.34 Å [BiS₄I₂ octahedron, uneven bonds, angles 82 to 107°; 1 more I at 3.92 Å]", "Bi3": "5 S (3 at 2.67 to 2.73 and 2 at 3.12 to 3.13 Å), 2 I at 3.13 and 3.92 Å and 2 Bi at 3.85 and 3.86 Å", "Cd": "6 S (2 at 2.73, 2 at 2.74 and 2 at 2.75 Å) [CdS₆ octahedron, angles 83 to 97°]", "S1 and S4": "3 Bi (2 at 2.65 to 2.68 and 1 at 3.12 to 3.13 Å) and 1 Cd at 2.73 to 2.74 Å", "S2": "3 Bi (1 at 2.65, 1 at 2.66 and 1 at 3.23 Å) and 1 Cd at 2.75 Å", "S3": "3 Bi (1 at 2.67, 1 at 2.69 and 1 at 2.73 Å)", "I1": "3 Bi (1 at 3.13, 1 at 3.34 and 1 at 3.36 Å)", "I2": "4 Bi (3 at 3.27 to 3.48 and 1 at 3.92 Å)"}, "shortest_distances_of_other_pairs_Å": {"Bi–Bi": 3.81, "Bi–Cd": 3.94}, "lowest_mixture_of_other_formulas": [{"formula": "BiSI", "space_group": "Pnma", "share_of_atoms": 0.632, "formation_energy_eV_per_atom": -0.501, "structure_is_from": "the Materials Project"}, {"formula": "Bi2CdS4", "space_group": "C2/m", "share_of_atoms": 0.368, "formation_energy_eV_per_atom": -0.55, "structure_is_by_analogy": true}], "energy_above_that_mixture_meV_per_atom": 13}, "structure": {"cell": {"a": 8.49, "b": 8.879, "c": 8.989, "alpha": 86.69, "beta": 103.59, "gamma": 118.16}, "sites": [["Bi", "2i", 0.2044, 0.7922, 0.3383], ["Bi", "2i", 0.2416, 0.2021, 0.6596], ["Bi", "2i", 0.2423, 0.506, 0.951], ["Cd", "1a", 0, 0, 0], ["S", "2i", 0.0924, 0.7421, 0.0356], ["S", "2i", 0.0921, 0.0275, 0.3154], ["S", "2i", 0.132, 0.4428, 0.6404], ["S", "2i", 0.332, 0.2539, 0.9624], ["I", "2i", 0.3263, 0.4883, 0.3081], ["I", "2i", 0.3941, 0.923, 0.7252]], "relaxed_in": "r²SCAN+rVV10", "before_relaxation": {"source": "a calculated one from the Open Quantum Materials Database", "space_group": "P-1", "cell": {"a": 8.574, "b": 9.107, "c": 9.211, "alpha": 91.17, "beta": 102.66, "gamma": 117.58}, "sites": [["Bi", "2i", 0.2137, 0.8163, 0.3255], ["Bi", "2i", 0.2325, 0.1823, 0.6674], ["Bi", "2i", 0.2365, 0.4926, 0.9603], ["Cd", "1a", 0, 0, 0], ["S", "2i", 0.0915, 0.7437, 0.0233], ["S", "2i", 0.0988, 0.0471, 0.3152], ["S", "2i", 0.1168, 0.414, 0.6515], ["S", "2i", 0.3317, 0.2499, 0.9683], ["I", "2i", 0.3409, 0.5213, 0.3173], ["I", "2i", 0.3765, 0.9025, 0.7042]]}}, "notes_on_the_results": {"notes": ["Through its 3 S and 3 I, Bi1 shares edges with 6 Bi and 1 Cd, and corners with 2 Bi (Bi–I–Bi 107 to 133°). Through its 4 S and 2 I, Bi2 shares edges with 6 Bi and 1 Cd, and corners with 1 Bi (Bi–I–Bi 132°) and 1 Cd. Through its 5 S and 2 I, Bi3 shares edges with 6 Bi and 1 Cd, and corners with 3 Bi and 2 Cd. Through its 6 S, Cd shares edges with 6 Bi, and corners with 6 Bi.", "The formation energy is relative to rhombohedral Bi, hcp Cd, orthorhombic S₈ and solid I₂.", "No moments survive from a start with parallel spins.", "The band gap is indirect, from a point near k = (−0.55, 0.34, 0.36) to the zone-boundary point k = (0, 0.5, −0.5). The least direct gap lies at the zone-boundary point k = (0, 0.5, −0.5). Here k is in the reciprocal axes of the conventional cell."], "on_the_method": {"known_error": "On compounds with a large volume per atom in our tests, it missed measured formation enthalpies by 0.06 eV per atom and volumes by 1.7% on average. Its competing phases and elements may have used any of our builds. Put on one zero, their energies agreed within 0.13 meV per atom in nine of ten, but about one magnetic run in fifty ended in another state."}}, "run_times": {"relaxation_and_ground_state": ["The learned potential PET-MAD, first guess at the structure, which DFT may not use (19 atoms): 16 s on 4 vCPUs (AMD EPYC).", "r²SCAN+rVV10 single point, 2 runs (19 atoms): 6 s (18 k-points) and 15 s (3×3×3 k-mesh, spin-polarised) on 16 vCPUs (Intel Xeon).", "r²SCAN+rVV10 relaxation, 2 runs (19 atoms): 21 s (80 k-points, 2 steps) and 32 s (3×3×3 k-mesh, 11 steps) on 16 vCPUs (Intel Xeon).", "r²SCAN+rVV10 single point with band energies, 3 runs (19 atoms, 3×3×3 k-mesh): from 29 s (bands at 45 k-points) to 54 s (bands at 107 k-points) on 16 vCPUs (Intel Xeon), summing to 2.1 min.", "r²SCAN+rVV10+SOC single point with band energies, 2 runs (19 atoms, 18 k-points): 39 s (with a search for the band edges over many further k-points) and 55 s (bands at 13 k-points) on 16 vCPUs (Intel Xeon).", "Together these used 79 vCPU-minutes."]}}